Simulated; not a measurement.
{"material": "amorphous Ge₂₅Si₈S₃₄Se₃₃", "nominal_atomic_percent": {"Ge": 25.0, "S": 34.0, "Se": 33.0, "Si": 8.0}, "how_its_cells_were_made": "A learned potential (a NEP) cooled 6 melts of about 100 atoms (starting temperature 1200 K) at 0.7 K/ps, under 0.3 GPa, and another, PET-MAD, annealed them. VASP, in r²SCAN+rVV10 without spin, then relaxed each glass's atoms and volume at 0 K. The melts were cooled under a load, which was chosen to bring six trial glasses near their measured densities. So fast a quench leaves more disorder than a real glass has, and the composition may really crystallise or unmix.", "cell": "Number 4 of 6. One cell's values scatter about the glass's.", "atoms_in_the_cell": {"Ge": 25, "S": 34, "Se": 33, "Si": 8}, "structure": {"method": "A learned potential's quench, last relaxed in r²SCAN+rVV10 by our DFT code.", "cubic_cell_side_angstrom": 14.677, "positions_angstrom": {"Ge": [[2.11, 10.9, 4.55], [9.81, 0.06, 11.88], [6.77, 8.12, 7.04], [10.63, 5.77, 2.31], [9.32, 0.4, 0.61], [13.81, 2.64, 10.29], [14.22, 5.66, 3.78], [1.86, 7.81, 2.55], [10.91, 7.99, 6.8], [4.79, 1.79, 9.61], [2.05, 8.41, 13.81], [11.79, 14.09, 2.92], [14.46, 10.69, 12.47], [11.93, 4.78, 8.44], [0.12, 13.09, 4.79], [8.84, 8.47, 3.9], [9.07, 5.12, 7.02], [12.49, 10.44, 9.46], [3.58, 9.99, 7.7], [8.99, 11.91, 2.38], [6.61, 14.52, 2.43], [10.03, 12.9, 8.17], [4.56, 4.51, 7.38], [1.39, 10.91, 9.45], [2.24, 5.08, 4.63]], "S": [[11.03, 0.56, 4.68], [0.06, 9.37, 14.24], [13.13, 5.68, 13.38], [9.9, 4.09, 8.89], [11.94, 3.1, 11.42], [13.13, 9.32, 11.29], [14.34, 7.77, 3.07], [8.26, 1.32, 2.35], [12.81, 6.21, 9.9], [3.33, 6.89, 3.95], [1.08, 4.28, 2.9], [0.79, 3.89, 11.16], [3.78, 9.77, 5.52], [2.92, 5.29, 8.71], [5.28, 14.39, 10.1], [14.59, 1.25, 14.0], [11.49, 0.62, 1.08], [11.06, 0.24, 8.11], [2.3, 13.83, 1.1], [3.38, 2.03, 0.12], [13.99, 14.38, 6.41], [14.65, 10.87, 5.2], [4.77, 0.84, 3.23], [2.15, 6.76, 0.62], [10.84, 8.92, 4.79], [8.76, 1.44, 13.48], [10.1, 4.44, 0.61], [11.13, 11.95, 2.98], [2.18, 14.33, 12.33], [1.78, 8.93, 8.49], [11.11, 12.12, 6.38], [1.81, 10.97, 11.62], [11.46, 5.78, 6.41], [5.73, 13.99, 0.46]], "Se": [[12.87, 8.87, 7.66], [14.11, 13.85, 2.68], [7.71, 13.14, 7.87], [7.06, 9.42, 5.1], [8.63, 6.14, 3.59], [13.85, 0.3, 10.38], [8.81, 12.77, 0.22], [2.19, 7.21, 11.76], [12.28, 4.41, 3.33], [13.48, 3.06, 7.97], [4.27, 3.24, 11.41], [4.53, 7.11, 11.85], [4.01, 9.79, 14.1], [0.4, 5.67, 6.0], [3.72, 3.45, 5.43], [14.11, 12.03, 8.84], [13.46, 12.71, 13.19], [3.17, 12.15, 8.52], [8.58, 9.62, 1.86], [9.98, 6.04, 12.2], [5.68, 9.39, 8.69], [7.29, 12.74, 3.83], [8.92, 7.62, 8.15], [2.48, 13.22, 4.69], [10.42, 11.44, 10.03], [2.58, 1.65, 8.71], [4.97, 9.39, 11.98], [6.23, 3.0, 8.13], [2.43, 10.11, 2.33], [11.39, 7.59, 1.03], [5.77, 6.18, 6.14], [8.53, 1.38, 10.13], [8.05, 12.81, 11.6]], "Si": [[11.14, 5.93, 14.16], [0.06, 14.48, 12.42], [11.85, 14.13, 6.31], [1.93, 0.59, 14.23], [2.53, 3.55, 9.96], [4.05, 0.35, 1.28], [12.03, 5.22, 11.62], [7.41, 14.15, 9.94]]}}, "density": {"method": "The volume that VASP's r²SCAN+rVV10 gave after the learned potential's quench.", "known_error": "It was about 4% under the measured density in 32 chalcogenide glasses and films.", "g_per_cm3": 3.01}, "thermal_conductivity": {"method": "Calculated by the harmonic theory of Allen and Feldman, in r²SCAN+rVV10 without spin, by our plane-wave PAW DFT code. That relaxed the cell's atoms again at its volume, to 0.003 eV/Å, and found its force constants by perturbation theory, at 300 eV and Γ. They were interpolated to 4×4×4 wavevectors, with the long-ranged forces of the Born charges. A mode's diffusivity sums its couplings to the others by the heat flux, and we gave that sum's delta function a Gaussian's standard deviation of 0.57 meV, which is four spacings of the lower half of the modes. The modes have Bose–Einstein statistics, and the structure is frozen at every temperature. Anharmonicity, the long free paths of sound waves, any electrons' heat and a film's interfaces are left out.", "known_error": "It usually reads low, and it failed its check on changes. For about 35 chalcogenide glasses and films at room temperature, it gave a median of about 0.75 of the measured value, and 0.6 to 1.15 for eight in ten. Most bulk selenides read about 0.7, as did Ge₂Sb₂Te₅, the best-measured film, while one laboratory's films and two Te-rich glasses mostly read high. It followed the changes among bulk Ge–Ga–Se glasses, but among like tellurides it did worse than assuming none. Other temperatures are unchecked, and many such glasses soften or crystallise below 600 K.", "at_300_k_w_per_m_k": 0.147, "along_x_y_and_z_at_300_k_w_per_m_k": [0.163, 0.104, 0.174], "by_temperature_w_per_m_k": {"100 K": 0.126, "150 K": 0.137, "200 K": 0.142, "250 K": 0.145, "300 K": 0.147, "400 K": 0.149, "500 K": 0.15, "600 K": 0.151}}, "dielectric_response": {"method": "Perturbation theory in r²SCAN+rVV10 by our DFT code, on one shifted k-point, with the ions' part from the harmonic modes at Γ. One soft mode can dominate that part in a cell.", "known_error": "These weren't checked against measurements, and defect levels in a quenched cell's gap can inflate them. In 99 chalcogenide cells the electronic constant was a median 6% above that of a method in VASP, and the static one 9%.", "electronic_dielectric_constant": 4.51, "static_dielectric_constant": 6.18, "mean_born_charges_e": {"Ge": 2.37, "S": -1.31, "Se": -1.0, "Si": 2.29}}, "run_times": ["r²SCAN+rVV10 relaxation, perturbation theory with a field and Allen–Feldman sums in our DFT code (100 atoms): 815 s on 16 vCPUs (AMD EPYC)."]}